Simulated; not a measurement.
{"formula": "Sr2PtSn6", "space_group": "P-3m1", "property": "optical response and colour of a metal", "method": {"name": "r²SCAN", "program": "dft", "known_error": "In our tests on 21 metals, its reflectance near 633 nm missed the measured one by 4 percentage points in the median, but by 19 to 28 in copper, TiN and AuAl₂, and in an earlier test by 38 in VN."}, "notes": ["The spectrum is that of independent particles, without local fields or spin–orbit coupling. The free electrons' damping isn't calculated, but taken as 0.1 eV. The transitions between bands are smeared by 0.1 eV, and their lifetimes, which would smooth peaks and dips, are left out.", "A reflectance is a flat surface's at normal incidence, and the colour is that of its mirror reflection in daylight. They and ε are means over polarisations. The film is free-standing and has that mean ε, and the sunlight is AM1.5G. The sphere is far smaller than the wavelength, and a value for a range is a mean over photon energy.", "The lowest plasmon is taken as the first energy at which ε₁ rises through zero with an ε₂ under 2, or under 5 if that zero is sharp. The strongest peak of energy loss can lie far higher. Over 8 eV ε₁ often grazes zero, so the plasmon can be many eV wide, and another zero could have counted. Its energy hasn't been tested against measurement.", "The remaining notes are on the crystal's structure and ground state.", "r²SCAN puts grey tin, the reference for Sn, about 0.1 eV per atom too far below white tin, the metal (against the real difference in Mehl et al., arXiv:2010.07168). So a metal's formation energy can be about 0.1 eV too high for each Sn atom, as our fit to measured intermetallics also finds, with a wide scatter. That changes its energy above the hull only where elemental Sn is a competing phase."], "values": {"unscreened_plasma_energy_of_free_electrons_eV": 4.94, "least_unscreened_plasma_energy_over_polarisations_eV": 3.98, "polarisation_of_plasmon_and_onset": "across c", "lowest_plasmon_eV": 12.74, "interband_onset_eV": null, "reflectance_percent": {"450 nm": 62, "550 nm": 61, "633 nm": 60, "650 nm": 60}, "permittivity_at_633_nm": {"ε1": -4.6, "ε2": 21}, "interband_ε2": {"0.5 eV": 54, "0.75 eV": 48, "1 eV": 40, "1.25 eV": 33, "1.5 eV": 28, "2 eV": 20, "3 eV": 14, "5 eV": 5.5}, "plasmonic_quality_−ε1/ε2_at_633_nm": 0.22, "colour_CIELAB": {"L*": 83, "a*": -1, "b*": 0, "C*": 1}, "sunlight_absorbed_by_an_opaque_piece_percent": 36, "daylight_through_a_10_nm_film_percent": 21, "width_of_hyperbolic_range_eV": 0.0, "absorption_of_a_small_sphere_in_water_um2_per_um3": {"400 to 700 nm": 13, "700 to 1350 nm": 4.5}, "mean_interband_ε2_from_800_to_2500_nm": 40}, "structure": {"cell": {"a": 6.797, "c": 6.039}, "sites": [["Sr", "2d", "1/3", "2/3", 0.1676], ["Pt", "1a", 0, 0, 0], ["Sn", "6i", 0.1725, 0.8275, 0.6907]], "relaxed_in": "r²SCAN", "starting_structure": "a calculated one from the Alexandria database"}, "ground_state": {"method": "r²SCAN", "program": "dft", "energy_above_hull_meV_per_atom": 60, "magnetic_order": "none"}, "notes_on_the_results": {"notes": ["The free electrons' plasma energy is 4.94 eV (5.4 across c and 4.0 along c). The plasmon is given for light polarised across c, where the crystal conducts best. With the transitions between bands, the lowest plasmon lies at 12.74 eV, where that polarisation's ε₁ rises through zero and ε₂, with the free electrons' part, is 0.49.", "For light polarised across c, the ε₂ of the transitions between bands is already over 1 at 0.3 eV, the lowest energy that is looked at, so no onset is given. A clear window, in which it stays under 1 just above the plasmon, is looked for only where the plasmon lies under 5 eV.", "At 633 nm, by axis, ε is −12 + 23i across c and 10 + 17i along c. Depending on the polarisation, it reflects 67% across c and 45% along c, a contrast of 22 points.", "The absorption of a small sphere of it in water has no strong, clear peak between 0.5 and 5 eV, but rises to 87 μm² per μm³ by 5 eV. The sphere's plasmon needs ε₁ near −3.5 and a small ε₂.", "From 1.12 eV to 2.91 eV, ε₁ is negative for one polarisation and positive for another, and that is the widest of several such stretches. But to count as hyperbolic it has to be larger in size than ε₂ in both, and no such range is 0.05 eV wide. Within that stretch it comes nearest at 2.09 eV, where ε is −11 + 21i across c and 11 + 20i along c."]}, "run_times": {"this_property": ["r²SCAN single point with independent-particle optics (9 atoms, 336 k-points, 144 bands, k·p interpolation between the k-points): 90 s on 4 vCPUs (AMD EPYC)."]}}